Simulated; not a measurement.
{"formula": "Ni3O4", "space_group": "C2/m", "property": "magnetocrystalline anisotropy and orbital moments", "method": {"name": "r²SCAN with spin–orbit coupling, by second variation with a local stand-in for r²SCAN's exchange–correlation kernel in the spins' response", "program": "dft", "known_error": "On 20 ferromagnetic metals in our tests, given their measured structures and orders, it had the measured easy direction for 15 and the anisotropy constant within a factor of two for 10, but another order can reverse its sign."}, "notes": ["These values belong to the calculated collinear order, which may well not be the real one, and another order would have others.", "The finest k-mesh has 3,240 points, with 85 empty bands and a smearing of 0.1 eV.", "The remaining notes are on the crystal's structure and ground state.", "r²SCAN+U can choose the wrong magnetic order, or give one to a crystal that really has none."], "caution": "The crystal's structure or ground state is in some doubt; see the notes after the results.", "values": {"anisotropy_constant_MJ_per_m3": null}, "structure": {"cell": {"a": 19.115, "b": 2.834, "c": 5.093, "beta": 93.17}, "sites": [["Ni", "2a", 0, 0, 0], ["Ni", "2d", 0, 0.5, 0.5], ["Ni", "4i", 0.1258, 0, 0.3745], ["Ni", "4i", 0.2429, 0, 0.7501], ["O", "4i", 0.0518, 0, 0.6536], ["O", "4i", 0.2002, 0, 0.1116], ["O", "4i", 0.3092, 0, 0.4337], ["O", "4i", 0.4422, 0, 0.7836]], "relaxed_in": "r²SCAN+U (U = 2.4 eV on Ni)", "starting_structure": "a calculated one from the Materials Project"}, "ground_state": {"method": "r²SCAN+U", "program": "dft", "energy_above_hull_meV_per_atom": 57, "magnetic_order": "ferrimagnetic", "kind_of_order_is_decided_in_this_method": false}, "notes_on_the_results": {"notes": ["None of the figures below is given as a value, since it is an oxide or a halide that comes out as a metal, which is often false and then spoils the anisotropy.", "Spin–orbit coupling is added to the collinear state by second variation. In r²SCAN the spin moments within atomic spheres are Ni1 −1.58, Ni2 0.05, Ni3 1.53, Ni4 0.97, O2 0.08, O3 0.09 μB. This calculation leaves out the U, so its moments and gap differ from the ground state's. The net spin moment gives μ₀M = 0.34 T.", "The easiest direction comes out as [−0.15 0 1]. Spins along b cost 0.0008 meV per magnetic atom more, and along [0.45 0 1], the hardest, 0.0304. The barrier between the first two is K = 0.0047 MJ/m³, to within about 0.0049 from the k-points and their smearing.", "Orbital moments within atomic spheres, in second variation, with the spins along [−0.15 0 1] and then along b, and positive where parallel to the atom's spin: Ni1 0.078 and 0.078; Ni2 0.002 and 0.002; Ni3 0.077 and 0.072; Ni4 0.020 and 0.051; O2 0.002 and 0.002 μB.", "In the calculated order, spins are parallel out to 2.94 Å, and opposed in all of the Ni1–Ni3 pairs at 2.99 Å and in none of the Ni3–Ni4 pairs at 3.99 Å. An element's sites are numbered as they come in the structure. The real crystal's pattern can be another.", "The remaining notes are on the crystal's structure and ground state.", "Another structure of this formula, one built by analogy with a form of Mn₃O₄, in space group Fd-3m, lies 7 meV per atom below the crystal.", "The magnetic order is undecided, since the lowest states are too close to rank with confidence.", "The crystal comes out as a metal with its U, which suits insulators: a U favours moments, and an order of charges or orbitals that would open a gap can be missed."]}, "run_times": {"this_property": ["r²SCAN single point with force-theorem magnetic anisotropy, 2 runs (14 atoms, 405 k-points, spin-polarised): 76 s and 3.5 min (3,240-point k-mesh for the non-self-consistent bands) on 16 vCPUs (AMD EPYC).", "pymatgen, Ewald sums of magnetic dipoles: 1 s on 4 vCPUs (AMD EPYC).", "Together these used 77 vCPU-minutes."]}}